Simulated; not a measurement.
{"formula": "NaCuCoF5", "space_group": "P-1", "property": "refractive index and optical absorption", "method": {"name": "r²SCAN+U by independent particles, moved to HSE06's gap, without excitons, local fields, phonons or spin–orbit coupling", "program": "dft", "known_error": "We have no test on magnets, and in our tests on 54 other crystals with direct gaps over 1.2 eV, it missed the refractive index measured below the gap by 3% on average."}, "notes": ["The onsets share the error of HSE06's gap. In our tests on 44 magnetic insulators of 3d metals, HSE06 missed the measured gap, mostly an edge of absorption, by 0.7 eV on average, and was usually too wide.", "The remaining notes are on the crystal's structure and ground state.", "r²SCAN+U can choose the wrong magnetic order, or give one to a crystal that really has none.", "With a U, an order of the d orbitals can distort a crystal far more than it really does."], "caution": "Some of these results are doubtful; see the notes after them.", "values": {"refractive_index_at_long_wavelengths": 1.48, "electronic_permittivity": 2.2, "refractive_index_at_589_nm": 1.5, "refractive_index_at_589_nm_by_polarisation": {"at 43° from b": 1.47, "at 42° from c": 1.5, "at 33° from a": 1.53}, "birefringence_at_long_wavelengths": 0.055, "birefringence_at_589_nm": 0.063, "abbe_number": 41, "onset_of_direct_absorption_at_1_per_μm_eV": 3.99, "onset_above_band_gap_eV": 0.81, "onset_of_direct_absorption_at_10_per_μm_eV": 4.11, "direct_absorption_at_589_nm_per_μm": 0, "efficiency_of_an_ideal_solar_cell_0.5_μm_thick_by_direct_absorption_percent": 0.0}, "structure": {"cell": {"a": 5.31, "b": 5.915, "c": 7.301, "alpha": 105.72, "beta": 91.66, "gamma": 115.71}, "sites": [["Na", "2i", 0.3482, 0.6941, 0.2675], ["Cu", "2i", 0.3912, 0.7634, 0.775], ["Co", "1a", 0, 0, 0], ["Co", "1b", 0, 0, 0.5], ["F", "2i", 0.0349, 0.677, 0.8667], ["F", "2i", 0.21, 0.0248, 0.2571], ["F", "2i", 0.2621, 0.85, 0.5724], ["F", "2i", 0.2902, 0.3621, 0.639], ["F", "2i", 0.4223, 0.2134, 0.9878]], "relaxed_in": "r²SCAN+U (U = 2.3 eV on Co)", "starting_structure": "a calculated one from the Alexandria database"}, "ground_state": {"method": "r²SCAN+U", "program": "dft", "energy_above_hull_meV_per_atom": 39, "magnetic_order": "ferrimagnetic"}, "notes_on_the_results": {"notes": ["Every transition is moved up by 2.74 eV, which makes the least direct gap 3.92 eV, as in HSE06. The band gap in HSE06 is 3.18 eV, and without a phonon or the flip of a spin nothing is absorbed between the two.", "The transition across r²SCAN+U's least direct gap, at Γ, is weak: its Kane energy 2|p|²/m is 0.01 eV, as a mean over polarisations. No transition at that point up to 3.0 eV higher has a mean Kane energy of 1 eV.", "Some polarisation reaches 1 per μm at 3.94 eV, and at 4.05 eV all of them do, a spread of 0.10 eV. The first polarisation lies at 10° from a and the last nearly perpendicular to the ac plane, 82° apart.", "Up to 11 eV, the mean ε₂, smoothed by 0.1 eV, has peaks of 0.57 at 4.2 eV, 0.54 at 5.4 eV, 0.64 at 6.1 eV and 0.92 at 9.2 eV.", "Sunlight (AM1.5G) offers 1.1 mA/cm² above the band gap of 3.18 eV, of which a film 500 nm thick on a mirror, with no reflection at its front, absorbs 0.0 by direct transitions. With only the radiative loss of a perfect absorber with that gap, a film's efficiency would be 0.0%. That is as uncertain as the absorption near the edge.", "The shift exceeds the gap that it corrects, so the strength of the absorption near the edge is uncertain. Where that absorption is strong, the index is uncertain too, even at long wavelengths. In a magnet one shift for all transitions is crude, and those within an ion's own shell, which colour many such crystals, are missing.", "The remaining notes are on the crystal's structure and ground state.", "The crystal's relaxation began in space group C2/c with 16 atoms in the primitive cell, and didn't keep that symmetry.", "The crystal has moments on Cu, which has no U, and in our tests on such compounds the gap in r²SCAN+U was typically a third of HSE06's."]}, "run_times": {"this_property": ["HSE06 single point with band energies (16 atoms, 48 k-points, bands at 5 k-points, spin-polarised): 1.9 min on 16 vCPUs (Intel Xeon).", "r²SCAN+U single point with independent-particle optics (16 atoms, 245 k-points, 137 bands, k·p interpolation between the k-points, spin-polarised): 6.0 min on 16 vCPUs (Intel Xeon).", "r²SCAN+U single point with independent-particle optics (16 atoms, 245 k-points, 1 k-point for the optics, 31 empty bands, spin-polarised): 87 s on 16 vCPUs (AMD EPYC).", "Together these used 2.5 vCPU-hours."]}}